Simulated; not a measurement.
{"formula": "MgAl2O4", "space_group": "Fd-3m", "property": "a dopant's or impurity's charge states, levels and formation energy", "of": {"defect": "W on Al's site"}, "series": ["Guests on Al's site in MgAl2O4 (Fd-3m)", "W on Al's site in different crystals"], "results": {"r²SCAN": {"method": {"name": "r²SCAN supercell at one k-point, searched from several starting structures in PBEsol, corrected for its size, and set against HSE06's band edges, with the energies of the states that are stable or nearly so from a larger supercell of 182 atoms", "program": "VASP 6.6.1 for the supercells and the alignment of the band edges, and our DFT code for the host's permittivities, gap in HSE06 and competing phases, with our own scripts for the search, the relaxations and the size correction", "known_error": "As it's run here, against 33 measured levels of 4d and 5d metals on a site (21 in Si or Ge), this method was 0.18 eV off on average, or 14% of the gap (35% at worst), and mostly too high, where guessing mid-gap is 26% off. Any that it didn't find in the gap (5) count as at its edge. That passed our mark. The tests of the method as it's run here weren't blind: the calculation, and our rules for which values count, were refined after results on those cases had been seen, though nothing was fitted to them. Formation energies were checked only for 8 interstitial 3d metals in Si, and were 0.43 eV (16%) from measured ones on average, and mostly too low.", "formation_energies": "They are VASP's, all lowered by 0.24 eV, which is our DFT code's difference from it on single points at a charge of +1, each with its own elements. That is because VASP's PAW files here are lighter. At a charge of +3 the shifted energy still lies about 0.31 eV above our DFT code's."}, "values": {"host_band_gap_in_HSE06_eV": 7.18, "stable_charges": [3, 2, 1, 0, -1], "transition_levels": [{"charges": "+3/+2", "above_valence_band_eV": 1.96, "below_conduction_band_eV": 5.23}, {"charges": "+2/+1", "above_valence_band_eV": 2.95, "below_conduction_band_eV": 4.23}, {"charges": "+1/0", "above_valence_band_eV": 4.05, "below_conduction_band_eV": 3.14}, {"charges": "0/-1", "above_valence_band_eV": 6.69, "below_conduction_band_eV": 0.49}], "formation_energy_with_fermi_level_at_valence_band_top_eV": {"+3": -6.4, "+2": -4.44, "+1": -1.49, "0": 2.56, "-1": 9.25, "-2": 16.59}, "formation_energy_with_fermi_level_in_mid_gap_eV": 2.1, "growth_for_these_energies": {"favours_the_defect": "most", "chemical_potentials_from_elements_at_0_K_eV": {"W": 0.0, "Al": -3.42}, "in_equilibrium_with": ["elemental W", "solid MgWO₄ from the Materials Project"]}, "unpaired_electrons": {"+3": 0, "+2": 1, "+1": 2, "0": 3, "-1": 2}}, "bader_charges": {"method": "Bader's partition of r²SCAN's density in our DFT code, on VASP's structures and spins, in units of e. They are usually much smaller than formal charges.", "by_the_cell's_charge": {"+3": {"guest": 3.2, "atom_that_it_replaces": 2.59, "nearest_neighbours": [{"element": "O", "count": 6, "mean_charge": -1.44, "in_the_perfect_crystal": -1.73}]}, "+2": {"guest": 2.82, "atom_that_it_replaces": 2.59, "nearest_neighbours": [{"element": "O", "count": 6, "mean_charge": -1.51, "in_the_perfect_crystal": -1.73}]}, "+1": {"guest": 2.38, "atom_that_it_replaces": 2.59, "nearest_neighbours": [{"element": "O", "count": 6, "mean_charge": -1.57, "in_the_perfect_crystal": -1.73}]}, "0": {"guest": 1.88, "atom_that_it_replaces": 2.59, "nearest_neighbours": [{"element": "O", "count": 6, "mean_charge": -1.62, "in_the_perfect_crystal": -1.73}]}, "−1": {"guest": 1.33, "atom_that_it_replaces": 2.59, "nearest_neighbours": [{"element": "O", "count": 6, "mean_charge": -1.66, "in_the_perfect_crystal": -1.73}]}}}, "second_code": {"method": "Our DFT code repeated the stable states in r²SCAN as single points on VASP's structures and spins, with its own PAW files and its own energies of the elements. It then searched each for a lower electronic state, with the spin free and the atoms held. The structures, the band edges, any change in a larger supercell and any hydrogen-like estimate are taken from the first calculation, so those aren't checked.", "levels_above_valence_band": {"(+3/+2)": {"VASP_eV": 1.96, "dft_eV": 2.13, "difference_as_percent_of_the_gap": 2.5}, "(+2/+1)": {"VASP_eV": 2.95, "dft_eV": 3.09, "difference_as_percent_of_the_gap": 1.9}, "(+1/0)": {"VASP_eV": 4.05, "dft_eV": 4.15, "difference_as_percent_of_the_gap": 1.4}, "(0/−1)": {"VASP_eV": 6.69, "dft_eV": 6.75, "difference_as_percent_of_the_gap": 0.8}}, "formation_energy_from_the_elements_in_mid_gap": {"VASP_eV": 5.76, "dft_eV": 5.53, "difference_as_percent": -4.1}, "search_by_charge": {"+3": "It found no state more than 0.05 eV lower.", "+2": "It found no state more than 0.05 eV lower.", "+1": "It found no state more than 0.05 eV lower.", "0": "It found no state more than 0.05 eV lower.", "−1": "It found no state more than 0.05 eV lower."}}, "g0w0": {"method": "Our DFT code ran G₀W₀ from r²SCAN, without spin–orbit coupling, on the host's own cell, with a k-mesh of 3×3×3, and on the defect's closed shells, with the supercell's 84 sites and one k-point. A closed shell's quasiparticle gives the level with the atoms held, and our own code corrects that for the cell's size, taking its charge as a point. VASP's energy of the relaxation that follows is added where an electron leaves, and subtracted where one arrives. A level that takes several electrons at once is the mean of its steps. These levels weren't converged in the cell's size or checked against measurements, and a d or f level can depend strongly on the functional from which G₀W₀ starts.", "host's_gap_eV": 8.76, "levels": {"(+3/+2)": {"r²SCAN's_level_as_percent_of_HSE06's_gap": 27, "G₀W₀'s_level_above_its_valence_band_eV": 2.56, "as_percent_of_its_gap": 29, "steps": [{"from_charge": 3, "to_charge": 2, "G₀W₀'s_level_with_the_atoms_held_eV": 3.57, "r²SCAN's_relaxation_energy_eV": 1.2, "change_in_a_larger_supercell_eV": 0.19}]}}}}, "HSE06": {"method": {"name": "HSE06 supercell at one k-point, with the atoms relaxed from where r²SCAN left them after a search in PBEsol, and corrected for its size, with r²SCAN's changes of energy in a larger supercell of 182 atoms", "program": "Our DFT code, after the semilocal runs in VASP 6.6.1, with our own scripts for the search, the relaxations and the size correction", "known_error": "As it's run here, against 33 measured levels of 4d and 5d metals on a site (21 in Si or Ge), this method was 0.12 eV off on average, or 10% of the gap (32% at worst), and mostly too high, where guessing mid-gap is 26% off. Any that it didn't find in the gap (6) count as at its edge. That passed our mark. The tests of the method as it's run here weren't blind: the calculation, and our rules for which values count, were refined after results on those cases had been seen, though nothing was fitted to them."}, "values": {"host_band_gap_eV": 7.18, "stable_charges": [3, 2, 1, 0, -1], "transition_levels": [{"charges": "+3/+2", "above_valence_band_eV": 1.93, "below_conduction_band_eV": 5.25}, {"charges": "+2/+1", "above_valence_band_eV": 2.91, "below_conduction_band_eV": 4.27}, {"charges": "+1/0", "above_valence_band_eV": 4.04, "below_conduction_band_eV": 3.14}, {"charges": "0/-1", "above_valence_band_eV": 6.69, "below_conduction_band_eV": 0.49}], "capture_of_a_carrier": {"charge_before": 0, "captures": "hole", "zero_phonon_line_eV": 4.04, "relaxation_energy_eV": 1.15, "mean_phonon_energy_meV": 83, "huang_rhys_factor": 13.8, "classical_barrier_to_nonradiative_capture_eV": 1.82, "emission_peak_if_radiative_eV": 2.89, "emission_width_at_300_K_eV": 0.76}}}, "DD-RSH-CAM": {"method": {"name": "DD-RSH-CAM supercell at one k-point, with the atoms relaxed from where r²SCAN left them after a search in PBEsol, and corrected for its size, with r²SCAN's changes of energy in a larger supercell of 182 atoms", "program": "Our DFT code, after the semilocal runs in VASP 6.6.1, with our own scripts for the search, the relaxations and the size correction", "known_error": "As it's run here, against 31 measured levels of 4d and 5d metals on a site (21 in Si or Ge), this method was 0.17 eV off on average, or 13% of the gap (32% at worst), and mostly too high, where guessing mid-gap is 25% off. Any that it didn't find in the gap (6) count as at its edge. That passed our mark. It gave no value for 2 more. The tests of the method as it's run here weren't blind: the calculation, and our rules for which values count, were refined after results on those cases had been seen, though nothing was fitted to them."}, "values": {"host_band_gap_eV": 9.23, "stable_charges": [3, 2, 1, 0, -1, -2], "transition_levels": [{"charges": "+3/+2", "above_valence_band_eV": 3.05, "below_conduction_band_eV": 6.18}, {"charges": "+2/+1", "above_valence_band_eV": 4.08, "below_conduction_band_eV": 5.15}, {"charges": "+1/0", "above_valence_band_eV": 5.28, "below_conduction_band_eV": 3.96}, {"charges": "0/-1", "above_valence_band_eV": 8.3, "below_conduction_band_eV": 0.94}, {"charges": "-1/-2", "above_valence_band_eV": 9.04, "below_conduction_band_eV": 0.2}], "capture_of_a_carrier": {"charge_before": 2, "captures": "electron", "zero_phonon_line_eV": 5.15, "relaxation_energy_eV": 1.34, "mean_phonon_energy_meV": 91, "huang_rhys_factor": 14.7, "classical_barrier_to_nonradiative_capture_eV": 2.7, "emission_peak_if_radiative_eV": 3.81, "emission_width_at_300_K_eV": 0.85}}}}, "formation_energy_from_the_elements_in_mid_gap": {"about": "The guest comes from its element at 0 K, and any atom that it replaces returns to its own, so no compound limits their chemical potentials. The Fermi level is in the middle of HSE06's gap, and each method has its own lowest charge there. The elements have r²SCAN's structures and magnetic orders in each method, but for weak moments and moves worth under 0.05 eV, and any change that r²SCAN found in a larger supercell is added in each. Unless it's noted otherwise, the r²SCAN and rev-vdW-DF2 values are VASP's, shifted by our DFT code's difference from it on single points in r²SCAN. The HSE06 value comes from the same code and supercells as its levels, with no dispersion forces. The rev-vdW-DF2 value comes from single points in VASP on r²SCAN's structures and spins, at each charge within 0.5 eV of the lowest in r²SCAN. HSE06's and rev-vdW-DF2's formation energies haven't been checked against measurements. HSE06's value rests on elemental W, and a hybrid is poorly suited to a metal with partly filled d bands. The shift of VASP's values is 0.24 eV downwards.", "r²SCAN": {"program": "VASP, shifted towards our DFT code", "charge": 1, "energy_eV": 5.53}, "HSE06": {"program": "our DFT code", "charge": 1, "energy_eV": 5.41, "by_charge_with_fermi_level_at_valence_band_top_eV": {"+3": -3.02, "+2": -1.09, "+1": 1.82, "0": 5.86, "−1": 12.55}}, "rev-vdW-DF2": {"program": "VASP, shifted towards our DFT code", "charge": 1, "energy_eV": 5.75}, "agreement": {"on_the_sign": "they agree", "spread_eV": 0.34, "spread_as_percent_of_the_mean_size": 6}}, "explaining_quantities": {"about": "These are for the first supercell, and the charges that came out stable, except those whose energy is only an estimate. Each functional relaxes from the last one's structure, and stops once it's predicted to gain under 8 meV more (16 in r²SCAN, after its first step), so distances may be a few hundredths of an Å off its own minimum, or still the last one's. One k-point can split bonds that should be equal, by as much as 6% for a soft centre in a narrow gap, and so a splitting of that size doesn't show a real distortion. A guest's move off its site may be false too. Orbitals are Kohn–Sham ones at the supercell's one k-point, which misses the band edges, and count from that functional's own valence-band top with no correction for the cell's charge, so they aren't transition levels. The nearest atoms needn't all be bonded.", "host_band_edges_on_r²SCAN's_structure_with_the_mean_potentials_aligned": {"r²SCAN": {"valence_band_top_eV": 0.0, "conduction_band_bottom_eV": 6.2}, "HSE06": {"valence_band_top_eV": -0.86, "conduction_band_bottom_eV": 6.32}}, "host_static_permittivity_in_r²SCAN_principal_values": [8.0, 8.0, 8.0], "r²SCAN": {"moments_and_shares": "within VASP's atomic spheres", "nearest_atoms_of_the_replaced_atom_Å": {"O": [1.92, 1.92, 1.92, 1.92, 1.92, 1.92]}, "by_charge": {"+3": {"no_atom_moved_in_this_functional": true, "nearest_atoms_Å": {"O": [1.91, 1.92, 1.92, 1.92, 1.92, 1.92]}, "guest_off_its_site_Å": 0.0, "largest_move_of_a_host_atom_Å": 0.13, "the_cell's_moment_μB": 0, "highest_filled_orbital": {"eV": -0.15, "percent_on_the_guest": 0}, "lowest_empty_orbital": {"eV": 2.24, "percent_on_the_guest": 75}}, "+2": {"nearest_atoms_Å": {"O": [1.92, 1.92, 2.0, 2.0, 2.0, 2.0]}, "guest_off_its_site_Å": 0.0, "largest_move_of_a_host_atom_Å": 0.12, "the_cell's_moment_μB": 1, "moment_on_the_guest_μB": 0.85, "highest_filled_orbital": {"eV": 1.97, "percent_on_the_guest": 75}, "lowest_empty_orbital": {"eV": 2.83, "percent_on_the_guest": 78}}, "+1": {"nearest_atoms_Å": {"O": [2.02, 2.02, 2.02, 2.02, 2.08, 2.08]}, "guest_off_its_site_Å": 0.0, "largest_move_of_a_host_atom_Å": 0.18, "the_cell's_moment_μB": 2, "moment_on_the_guest_μB": 1.7, "highest_filled_orbital": {"eV": 2.66, "percent_on_the_guest": 78}, "lowest_empty_orbital": {"eV": 3.41, "percent_on_the_guest": 79}}, "0": {"nearest_atoms_Å": {"O": [2.11, 2.11, 2.11, 2.11, 2.11, 2.11]}, "guest_off_its_site_Å": 0.0, "largest_move_of_a_host_atom_Å": 0.21, "the_cell's_moment_μB": 3, "moment_on_the_guest_μB": 2.52, "highest_filled_orbital": {"eV": 3.38, "percent_on_the_guest": 79}, "lowest_empty_orbital": {"eV": 5.86, "percent_on_the_guest": 79}}, "-1": {"nearest_atoms_Å": {"O": [2.16, 2.16, 2.16, 2.16, 2.2, 2.2]}, "guest_off_its_site_Å": 0.02, "largest_move_of_a_host_atom_Å": 0.34, "the_cell's_moment_μB": 2, "moment_on_the_guest_μB": 1.69, "highest_filled_orbital": {"eV": 5.3, "percent_on_the_guest": 80}, "lowest_empty_orbital": {"eV": 6.28, "percent_on_the_guest": 87}}}}, "HSE06": {"moments_and_shares": "Hirshfeld's and Voronoi's, in our DFT code", "nearest_atoms_of_the_replaced_atom_Å": {"O": [1.92, 1.92, 1.92, 1.92, 1.92, 1.92]}, "by_charge": {"+3": {"nearest_atoms_Å": {"O": [1.9, 1.91, 1.91, 1.91, 1.91, 1.91]}, "guest_off_its_site_Å": 0.0, "largest_move_of_a_host_atom_Å": 0.13, "the_cell's_moment_μB": 0, "highest_filled_orbital": {"eV": -0.17, "percent_on_the_guest": 0}, "lowest_empty_orbital": {"eV": 3.7, "percent_on_the_guest": 58}}, "+2": {"nearest_atoms_Å": {"O": [1.91, 1.91, 1.99, 1.99, 1.99, 1.99]}, "guest_off_its_site_Å": 0.0, "largest_move_of_a_host_atom_Å": 0.12, "the_cell's_moment_μB": 1, "moment_on_the_guest_μB": 0.75, "highest_filled_orbital": {"eV": 2.12, "percent_on_the_guest": 59}, "lowest_empty_orbital": {"eV": 4.29, "percent_on_the_guest": 61}}, "+1": {"nearest_atoms_Å": {"O": [2.0, 2.0, 2.0, 2.0, 2.06, 2.06]}, "guest_off_its_site_Å": 0.0, "largest_move_of_a_host_atom_Å": 0.16, "the_cell's_moment_μB": 2, "moment_on_the_guest_μB": 1.51, "highest_filled_orbital": {"eV": 2.89, "percent_on_the_guest": 62}, "lowest_empty_orbital": {"eV": 4.97, "percent_on_the_guest": 62}}, "0": {"nearest_atoms_Å": {"O": [2.09, 2.09, 2.09, 2.09, 2.09, 2.09]}, "guest_off_its_site_Å": 0.0, "largest_move_of_a_host_atom_Å": 0.2, "the_cell's_moment_μB": 3, "moment_on_the_guest_μB": 2.27, "highest_filled_orbital": {"eV": 3.72, "percent_on_the_guest": 62}, "lowest_empty_orbital": {"eV": 7.25, "percent_on_the_guest": 48}}, "-1": {"nearest_atoms_Å": {"O": [2.14, 2.14, 2.15, 2.15, 2.18, 2.18]}, "guest_off_its_site_Å": 0.02, "largest_move_of_a_host_atom_Å": 0.32, "the_cell's_moment_μB": 2, "moment_on_the_guest_μB": 1.56, "highest_filled_orbital": {"eV": 5.76, "percent_on_the_guest": 57}, "lowest_empty_orbital": {"eV": 7.78, "percent_on_the_guest": 61}}}}, "DD-RSH-CAM": {"moments_and_shares": "Hirshfeld's and Voronoi's, in our DFT code", "nearest_atoms_of_the_replaced_atom_Å": {"O": [1.91, 1.91, 1.91, 1.91, 1.91, 1.91]}, "by_charge": {"+3": {"nearest_atoms_Å": {"O": [1.89, 1.89, 1.9, 1.9, 1.9, 1.9]}, "guest_off_its_site_Å": 0.0, "largest_move_of_a_host_atom_Å": 0.14, "the_cell's_moment_μB": 0, "highest_filled_orbital": {"eV": -0.18, "percent_on_the_guest": 0}, "lowest_empty_orbital": {"eV": 5.99, "percent_on_the_guest": 59}}, "+2": {"nearest_atoms_Å": {"O": [1.9, 1.9, 1.98, 1.98, 1.98, 1.98]}, "guest_off_its_site_Å": 0.0, "largest_move_of_a_host_atom_Å": 0.12, "the_cell's_moment_μB": 1, "moment_on_the_guest_μB": 0.77, "highest_filled_orbital": {"eV": 2.07, "percent_on_the_guest": 59}, "lowest_empty_orbital": {"eV": 6.62, "percent_on_the_guest": 62}}, "+1": {"nearest_atoms_Å": {"O": [2.0, 2.0, 2.0, 2.0, 2.05, 2.06]}, "guest_off_its_site_Å": 0.0, "largest_move_of_a_host_atom_Å": 0.16, "the_cell's_moment_μB": 2, "moment_on_the_guest_μB": 1.55, "highest_filled_orbital": {"eV": 2.92, "percent_on_the_guest": 62}, "lowest_empty_orbital": {"eV": 7.33, "percent_on_the_guest": 62}}, "0": {"nearest_atoms_Å": {"O": [2.09, 2.09, 2.09, 2.09, 2.09, 2.09]}, "guest_off_its_site_Å": 0.0, "largest_move_of_a_host_atom_Å": 0.2, "the_cell's_moment_μB": 3, "moment_on_the_guest_μB": 2.32, "highest_filled_orbital": {"eV": 3.85, "percent_on_the_guest": 63}, "lowest_empty_orbital": {"eV": 9.66, "percent_on_the_guest": 34}}, "-1": {"nearest_atoms_Å": {"O": [2.14, 2.14, 2.15, 2.15, 2.18, 2.18]}, "guest_off_its_site_Å": 0.01, "largest_move_of_a_host_atom_Å": 0.32, "the_cell's_moment_μB": 2, "moment_on_the_guest_μB": 1.6, "highest_filled_orbital": {"eV": 6.42, "percent_on_the_guest": 60}, "lowest_empty_orbital": {"eV": 10.14, "percent_on_the_guest": 13}}, "-2": {"nearest_atoms_Å": {"O": [2.17, 2.17, 2.19, 2.19, 2.26, 2.27]}, "guest_off_its_site_Å": 0.24, "largest_move_of_a_host_atom_Å": 0.57, "the_cell's_moment_μB": 1, "moment_on_the_guest_μB": 0.88, "highest_filled_orbital": {"eV": 6.47, "percent_on_the_guest": 63}, "lowest_empty_orbital": {"eV": 10.25, "percent_on_the_guest": 4}}}}}, "structure": {"host": {"relaxed_in": "r²SCAN", "relaxed_by": "our DFT code", "origin_choice": 2, "cell": {"a": 8.085}, "sites": [["Mg", "8a", 0.125, 0.125, 0.125], ["Al", "16d", 0.5, 0.5, 0.5], ["O", "32e", 0.2636, 0.2636, 0.2636]], "starting_structure": "a measured one from the Crystallography Open Database"}, "defect_in_r²SCAN": {"supercell_vectors_Å": [[-8.085, -4.042, 4.042], [-4.042, 4.042, 8.085], [-4.042, 8.085, -4.042]], "the_16_nearest_atoms_from_the_guest_by_charge_Å": {"+3": [["O", -0.07, -0.07, -1.91], ["O", -1.91, -0.07, -0.07], ["O", 1.91, 0.08, 0.08], ["O", 0.08, 1.91, 0.09], ["O", -0.08, -1.91, -0.08], ["O", 0.08, 0.07, 1.92], ["Al", -2.11, 0.01, -2.1], ["Al", 2.1, -0.01, 2.11], ["Al", 0.0, 2.11, 2.11], ["Al", 0.0, -2.11, -2.11], ["Al", 2.11, 2.11, 0.01], ["Al", -2.11, -2.11, 0.0], ["O", -1.87, -1.86, -1.87], ["O", 1.87, 1.86, 1.87], ["Mg", -1.06, 3.09, -1.06], ["Mg", 1.06, -3.09, 1.07]], "+2": [["O", -1.92, -0.09, -0.09], ["O", 1.92, 0.09, 0.09], ["O", -0.12, -1.99, -0.15], ["O", 0.12, 1.99, 0.15], ["O", -0.11, -0.14, -1.99], ["O", 0.12, 0.14, 1.99], ["Al", -0.01, -2.09, -2.1], ["Al", 0.01, 2.1, 2.1], ["Al", -2.08, -0.01, -2.12], ["Al", -2.08, -2.12, -0.01], ["Al", 2.08, 0.01, 2.12], ["Al", 2.08, 2.12, 0.01], ["O", -1.92, -1.89, -1.89], ["O", 1.92, 1.89, 1.89], ["Mg", 1.04, -3.08, 1.04], ["Mg", -1.04, 3.08, -1.04]], "+1": [["O", -2.01, -0.17, -0.12], ["O", -0.12, -0.17, -2.01], ["O", 2.01, 0.17, 0.12], ["O", 0.12, 0.17, 2.01], ["O", -0.17, -2.06, -0.17], ["O", 0.17, 2.06, 0.17], ["Al", -2.09, -0.03, -2.09], ["Al", -2.08, -2.1, -0.02], ["Al", -0.02, -2.1, -2.08], ["Al", 2.09, 0.03, 2.09], ["Al", 2.08, 2.1, 0.03], ["Al", 0.03, 2.1, 2.08], ["O", -1.94, -1.92, -1.94], ["O", 1.94, 1.92, 1.94], ["Mg", 1.02, -3.05, 1.02], ["Mg", -1.02, 3.06, -1.02]], "0": [["O", 2.09, 0.19, 0.19], ["O", 0.19, 0.19, 2.09], ["O", -2.09, -0.19, -0.19], ["O", -0.19, -0.19, -2.09], ["O", 0.19, 2.09, 0.19], ["O", -0.19, -2.09, -0.19], ["Al", 2.08, 0.05, 2.08], ["Al", -2.08, -0.05, -2.08], ["Al", 0.04, 2.08, 2.08], ["Al", 2.08, 2.08, 0.04], ["Al", -0.04, -2.08, -2.09], ["Al", -2.09, -2.08, -0.04], ["Mg", 1.01, 1.02, -3.03], ["Mg", -3.03, 1.02, 1.01], ["Mg", 3.03, -1.02, -1.01], ["Mg", -1.01, -1.02, 3.03]], "-1": [["O", 2.13, 0.27, 0.21], ["O", -2.14, -0.23, -0.22], ["O", 0.21, 0.27, 2.13], ["O", -0.22, -0.24, -2.14], ["O", -0.26, -2.17, -0.27], ["O", 0.24, 2.18, 0.24], ["Al", 2.07, 0.09, 2.07], ["Al", -2.07, -0.05, -2.08], ["Al", -2.11, -2.08, -0.07], ["Al", -0.07, -2.09, -2.11], ["Al", 2.09, 2.12, 0.06], ["Al", 0.06, 2.12, 2.09], ["Mg", 0.99, -2.95, 0.98], ["Mg", -0.98, -0.99, 2.97], ["Mg", 2.98, -0.99, -0.99], ["Mg", 0.97, 1.02, -2.99]]}}}, "notes": {"on all the methods": ["Charges from +3 to −3 were calculated, in a supercell of 84 atoms whose images lie 9.9 Å apart. There, at one mean-value k-point, away from Γ, VASP relaxed 66 defect structures with PBEsol, and then, with r²SCAN, the best at each charge that the defect held. A relaxation stops, often at its first step in the second functional, once it is predicted to gain under 4 meV more in the first or 8 meV in the second (16 after its first step), and that gain is counted. One that runs out of steps may have up to 50 meV left. The size correction (after Kumagai and Oba) uses a static permittivity of 8.0. Of the structures in PBEsol, 32 began from random distortions, at charges of +3, +2, +1, 0, −1 and −2. Where PBEsol left other forms near the best there, the lowest few were relaxed in r²SCAN too. Last, five in PBEsol began from the best structure of a nearby charge. That stage found no clearly lower state that is counted.", "Only the nearest neighbours are listed, so longer bonds may be left out.", "Every value leaves out spin–orbit coupling, which in r²SCAN hardly changes the host's gap. It is strong in the 5d shell of W, so any level or spin that involves that shell is less sure.", "The host was relaxed with its symmetry kept. On a coarser k-mesh that both codes took, VASP's gap with the supercell's PAW files differs from our DFT code's in HSE06 by −0.018 eV (−0.3%), and in DD-RSH-CAM by −0.079 eV (−0.9%). The conduction-band bottom is set by our DFT code's gap, so depths below it from VASP's cells would change by as much against VASP's own.", "DD-RSH-CAM's share of exact exchange comes from the electronic permittivity in r²SCAN, and wasn't made self-consistent. Fitted to the screening in the random-phase approximation on r²SCAN's bands, its inverse range is 1.50 Å⁻¹.", "The search can still miss a lower structure. In 91 settled defects of a random sample, twelve further random starting structures at each charge that they held lowered the least energy at some Fermi level by over 0.1 eV in 11, in r²SCAN's first supercell. The median of those falls was 0.4 eV (17% of the gap), and the largest 1.9 eV. Counting unstable charges too, 27 of 424 states fell by over 0.1 eV. This record's values include no such further random structures.", "To scale any error here, 0.1 eV is 1.4% of this crystal's gap in HSE06. The tests and other runs of ours that the methods' notes cite mostly used earlier builds of the programs."], "on r²SCAN": ["Aligned by the mean electrostatic potential, HSE06's valence-band top lies 0.86 eV below r²SCAN's, and its conduction-band bottom 0.11 eV above r²SCAN's, whose gap is 6.20 eV with the supercell's settings. Unless it is said below, a deep level stays put while those edges move, so its depth changes by that edge's shift.", "With r²SCAN, VASP also relaxed the states that are stable or nearly so in a larger supercell, of 182 atoms whose images lie 12.8 Å apart, and corrected them likewise. That changed their energies by −0.30 eV at +3, −0.11 eV at +2, −0.05 eV at +1, −0.08 eV at 0, −0.16 eV at −1 and −0.22 eV at −2. The results include those changes, while the structures and the relaxation that follows a capture are the first cell's. Any other charge takes the change of the nearest one that was repeated. Counting from the valence-band top, the first cell alone gave (+3/+2) at 1.76 eV; (+2/+1) at 2.90 eV; (+1/0) at 4.08 eV; (0/−1) at 6.77 eV. A still larger cell might move (+3/+2) by up to as much again, either way.", "At a charge of +3, it has 6 O at 1.92 Å, where Al had 6 O at 1.92 Å. At a charge of +2, with one unpaired electron and 84% of the atoms' spin on one W, it has 6 O at 1.92 to 2.00 Å, where Al had 6 O at 1.92 Å. At a charge of +1, with two unpaired electrons and 89% of the atoms' spin on one W, it has 6 O at 2.02 to 2.08 Å, where Al had 6 O at 1.92 Å. At a charge of 0, with three unpaired electrons and 90% of the atoms' spin on one W, it has 6 O at 2.11 Å, where Al had 6 O at 1.92 Å. At a charge of −1, with two unpaired electrons and 92% of the atoms' spin on one W, it has 6 O at 2.16 to 2.20 Å, where Al had 6 O at 1.92 Å.", "Of that relaxation, 0.46 eV is the correction for the cell's size, mostly for the ions' polarisation beyond it. The motion and its forces are only those within the cell. By the forces that set off that motion, the phonons' mean energy is 81 meV, and so the Huang–Rhys factor is 15. That makes the band 0.75 eV wide at half its height in the cold, and 0.78 eV at 300 K. The two states' parabolas cross 1.6 eV up, which is the classical barrier to capture without light. Any error in HSE06's gap passes into these energies. Stiff modes rule the phonons' mean energy, so the Huang–Rhys factor is a lower bound. This isn't the light of a transition within W's own d or f shells, which wasn't calculated. The hole is taken from its band's edge, though by this method it first traps itself in this crystal, by 0.67 eV, which would lower the zero-phonon line by as much. In our tests of an earlier version of this method in GaN, emission peaks were 0.15 to 0.9 eV too low, or 4 to 26% of its gap.", "Where W has a partly filled d or f shell, its levels are less sure, since r²SCAN misplaces such a shell.", "With the Fermi level at the valence-band top, the formation energy is 24.78 eV at a charge of −3. By these runs that charge is never stable, and in a larger cell the defect may not keep it.", "O₂ is taken as no richer than at 1000 K and 1 bar, and all else is at 0 K. With the Fermi level less than 2.22 eV above the valence-band top its energy is below zero, so it would form until it had pushed the Fermi level back.", "The size correction reaches 2.7 eV in the first supercell, so the energy at a charge of +3 is less sure. HSE06 often makes so wide a gap too narrow, by a few tenths of an eV or, in the widest, by over 2 eV, so levels may lie further from one edge or both than is given, and one just inside the true gap may be missed. The edges' error also passes into the formation energies of charged states, and of those with a shallow or localised carrier.", "The chemical potentials rest on energies at 0 K in r²SCAN, by our DFT code, of the elements, the host and any competing phases, each relaxed within its symmetry and searched for lower magnetic states in small cells. Those phases were picked from lists of known and predicted crystals by earlier calculations and learned potentials' estimates, so one may have been missed. Unmeasured cells that seem to be only the host with a little of the guest weren't counted."], "on HSE06": ["Our DFT code then relaxed the perfect cell and seven of the defect's structures in HSE06, on the same lattice. The perfect cell's atoms hardly moved. The valence-band top and the gap of 7.18 eV are HSE06's by our DFT code for the crystal's own cell, whose atoms were relaxed likewise, but on a k-mesh and with its symmetry kept. That hardly changed the gap.", "At each structure's end our DFT code searched for a lower electronic state, with the net spin free. The atoms were held in that search, so it can miss a state that is lower only once they have moved. For the states that count it found none more than 0.03 eV lower.", "With r²SCAN, VASP also relaxed the states that are stable or nearly so in a larger supercell, of 182 atoms whose images lie 12.8 Å apart, and corrected them likewise. That changed their energies by −0.30 eV at +3, −0.11 eV at +2, −0.05 eV at +1, −0.08 eV at 0, −0.16 eV at −1 and −0.22 eV at −2. HSE06 wasn't run in that cell, and its energies at those charges are given the same changes. A still larger cell might move a level by up to as much again, either way. Any other charge takes the change of the nearest one that was repeated.", "As the Fermi level rises through the gap, the defect's charge goes from +3 to +2, then +1, then 0, then −1. (+3/+2) lies 1.93 eV above the valence-band top and 5.25 eV below the conduction-band bottom. (+2/+1) lies 2.91 eV above the valence-band top and 4.27 eV below the conduction-band bottom. (+1/0) lies 4.04 eV above the valence-band top and 3.14 eV below the conduction-band bottom. (0/−1) lies 6.69 eV above the valence-band top and 0.49 eV below the conduction-band bottom.", "At a charge of +3, it has 6 O at 1.91 Å, where Al had 6 O at 1.92 Å. At a charge of +2, with one unpaired electron and 74% of the atoms' spin on one W, it has 6 O at 1.91 to 1.99 Å, where Al had 6 O at 1.92 Å. At a charge of +1, with two unpaired electrons and 76% of the atoms' spin on one W, it has 6 O at 2.00 to 2.06 Å, where Al had 6 O at 1.92 Å. At a charge of 0, with three unpaired electrons and 76% of the atoms' spin on one W, it has 6 O at 2.09 Å, where Al had 6 O at 1.92 Å. At a charge of −1, with two unpaired electrons and 78% of the atoms' spin on one W, it has 6 O at 2.14 to 2.18 Å, where Al had 6 O at 1.92 Å.", "The defect's own relaxation in HSE06 gained 0.03 eV at +3, 0.02 eV at +2, 0.03 eV at +1, 0.02 eV at 0, 0.03 eV at −1, 0.01 eV at −2 and 0.01 eV at −3.", "At a charge of 0 the defect can capture a hole from the valence-band top, which frees 4.04 eV. The atoms then move, by 1.2 amu^½ Å in mass-weighted distance, and give 1.15 eV to phonons, so the emission peaks at 2.89 eV. Of that relaxation, 0.46 eV is the correction for the cell's size, mostly for the ions' polarisation beyond it. The motion and its forces are only those within the cell. By the forces that set off that motion, the phonons' mean energy is 83 meV, and so the Huang–Rhys factor is 14. That makes the band 0.73 eV wide at half its height in the cold, and 0.76 eV at 300 K. The two states' parabolas cross 1.8 eV up, which is the classical barrier to capture without light. Any error in HSE06's gap passes into these energies. Stiff modes rule the phonons' mean energy, so the Huang–Rhys factor is a lower bound. This isn't the light of a transition within W's own d or f shells, which wasn't calculated. This hybrid's light, as it's calculated here, wasn't checked against measurement.", "Where W has a partly filled d or f shell, its levels are less sure, since its starting structures and spins come from semilocal functionals, and a hybrid too can misplace such a shell.", "HSE06 often makes so wide a gap too narrow, by a few tenths of an eV or, in the widest, by over 2 eV, so levels may lie further from one edge or both than is given, and one just inside the true gap may be missed."], "on DD-RSH-CAM": ["Our DFT code then relaxed the perfect cell and seven of the defect's structures in DD-RSH-CAM, on the same lattice. The perfect cell's atoms moved by up to 0.01 Å, which gained 0.05 eV, and the defect's structures were given the same moves beforehand. The valence-band top and the gap of 9.24 eV are DD-RSH-CAM's by our DFT code for the crystal's own cell, whose atoms were relaxed likewise, but on a k-mesh and with its symmetry kept. That narrowed the gap by 0.02 eV. DD-RSH-CAM's share of exact exchange falls from 100% at short range to 34% at long range, which is the inverse of the crystal's electronic permittivity, and is half way between at 0.3 Å.", "At each structure's end our DFT code searched for a lower electronic state, with the net spin free. The atoms were held in that search, so it can miss a state that is lower only once they have moved. For the states that count it found none more than 0.03 eV lower.", "With r²SCAN, VASP also relaxed the states that are stable or nearly so in a larger supercell, of 182 atoms whose images lie 12.8 Å apart, and corrected them likewise. That changed their energies by −0.30 eV at +3, −0.11 eV at +2, −0.05 eV at +1, −0.08 eV at 0, −0.16 eV at −1 and −0.22 eV at −2. DD-RSH-CAM wasn't run in that cell, and its energies at those charges are given the same changes. A still larger cell might move a level by up to as much again, either way. Any other charge takes the change of the nearest one that was repeated.", "As the Fermi level rises through the gap, the defect's charge goes from +3 to +2, then +1, then 0, then −1, then −2. (+3/+2) lies 3.05 eV above the valence-band top and 6.18 eV below the conduction-band bottom. (+2/+1) lies 4.08 eV above the valence-band top and 5.15 eV below the conduction-band bottom. (+1/0) lies 5.28 eV above the valence-band top and 3.96 eV below the conduction-band bottom. (0/−1) lies 8.30 eV above the valence-band top and 0.94 eV below the conduction-band bottom. (−1/−2) lies 9.04 eV above the valence-band top and 0.20 eV below the conduction-band bottom.", "That puts (+3/+2) 5.23 eV, (+2/+1) 4.23 eV, (+1/0) 3.13 eV and (0/−1) 0.49 eV below HSE06's conduction-band bottom.", "At a charge of +3, it has 6 O at 1.90 Å, where Al had 6 O at 1.91 Å. At a charge of +2, with one unpaired electron and 75% of the atoms' spin on one W, it has 6 O at 1.90 to 1.98 Å, where Al had 6 O at 1.91 Å. At a charge of +1, with two unpaired electrons and 77% of the atoms' spin on one W, it has 6 O at 2.00 to 2.06 Å, where Al had 6 O at 1.91 Å. At a charge of 0, with three unpaired electrons and 77% of the atoms' spin on one W, it has 6 O at 2.09 Å, where Al had 6 O at 1.91 Å. At a charge of −1, with two unpaired electrons and 80% of the atoms' spin on one W, it has 6 O at 2.14 to 2.18 Å, where Al had 6 O at 1.91 Å.", "The defect's own relaxation in DD-RSH-CAM gained 0.08 eV at +3, 0.05 eV at +2, 0.04 eV at +1, 0.03 eV at 0, 0.03 eV at −1, 0.02 eV at −2 and 0.02 eV at −3.", "At a charge of +2 the defect can capture an electron from the conduction-band bottom, which frees 5.15 eV. The atoms then move, by 1.2 amu^½ Å in mass-weighted distance, and give 1.34 eV to phonons, so the emission peaks at 3.81 eV. Of that relaxation, 0.49 eV is the correction for the cell's size, mostly for the ions' polarisation beyond it. The motion and its forces are only those within the cell. By the forces that set off that motion, the phonons' mean energy is 91 meV, and so the Huang–Rhys factor is 15. That makes the band 0.82 eV wide at half its height in the cold, and 0.85 eV at 300 K. The two states' parabolas cross 2.7 eV up, which is the classical barrier to capture without light. Any error in DD-RSH-CAM's gap passes into these energies. Stiff modes rule the phonons' mean energy, so the Huang–Rhys factor is a lower bound. This isn't the light of a transition within W's own d or f shells, which wasn't calculated. This hybrid's light, as it's calculated here, wasn't checked against measurement.", "Where W has a partly filled d or f shell, its levels are less sure, since its starting structures and spins come from semilocal functionals, and a hybrid too can misplace such a shell. That near the conduction-band bottom, and at so high a charge, (−1/−2) may not lie in the gap at all, given the error of the correction for the cell's size.", "In our tests on oxides of Zn, Cd or main-group metals, DD-RSH-CAM's gap was usually wider than the measured one, in nine of them by 0.7 eV on average. So this gap may be too wide, and levels may lie nearer one edge or both than is given."]}, "run_times": ["HSE06 single point, with a search for lower states, in our DFT code, 2 runs (84 atoms): 163 to 597 s each on 8 vCPUs (AMD EPYC).", "HSE06 relaxation, with a search for lower states, in our DFT code, 8 runs (84 atoms): 75 to 1,217 s each on 8 vCPUs (AMD EPYC, Intel Xeon).", "HSE06 band edges of the host in our DFT code (14 atoms): 12 s on 16 vCPUs (AMD EPYC).", "HSE06 relaxation of the host's own cell in our DFT code (14 atoms): 20 s on 8 vCPUs (AMD EPYC).", "HSE06 band edges of the host in our DFT code (14 atoms): 80 s on 8 vCPUs (Intel Xeon).", "DD-RSH-CAM single point, with a search for lower states, in our DFT code, 2 runs (84 atoms): 335 to 2,059 s each on 8 vCPUs (AMD EPYC, Intel Xeon).", "DD-RSH-CAM relaxation, with a search for lower states, in our DFT code, 8 runs (84 atoms): 305 to 2,390 s each on 8 vCPUs (AMD EPYC, Intel Xeon).", "DD-RSH-CAM band edges of the host in our DFT code (14 atoms): 18 s on 16 vCPUs (AMD EPYC).", "DD-RSH-CAM relaxation of the host's own cell in our DFT code (14 atoms): 108 s on 8 vCPUs (Intel Xeon).", "DD-RSH-CAM band edges of the host in our DFT code (14 atoms): 52 s on 8 vCPUs (AMD EPYC).", "HSE06 single point of a reference in our DFT code, 2 runs (1 atoms): 11 to 19 s each on 8 vCPUs (AMD EPYC).", "r²SCAN single point, with a search for lower states, in our DFT code, 6 runs (84 atoms): 34 to 94 s each on 8 vCPUs (AMD EPYC, Intel Xeon).", "r²SCAN single point of a reference in our DFT code, 2 runs (1 atoms): 3 to 4 s each on 8 vCPUs (AMD EPYC).", "G₀W₀ of the host in our DFT code (14 atoms): 7 s on 16 vCPUs (AMD EPYC).", "G₀W₀ of a doped supercell in our DFT code (84 atoms): 40 s on 16 vCPUs (AMD EPYC)."]}